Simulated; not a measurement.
{"formula": "La5Y11O24", "space_group": "P1", "property": "spin–orbit splittings at the band edges", "method": {"name": "r²SCAN with spin–orbit coupling", "program": "dft", "known_error": "In our tests on 11 semiconductors with no atom heavier than tellurium, r²SCAN's split-off energies were typically 5% under the measured ones (in Carrier and Wei, arXiv:cond-mat/0403409), while its gaps are usually too narrow, and its spin splittings have had only one test against measurement (Sakano et al., arXiv:1205.3005)."}, "notes": ["The bands, and so the gap, were made self-consistent with spin–orbit coupling, with no atom moved.", "Coordinates of k are in the reciprocal axes of the conventional cell.", "The remaining notes are on the crystal's structure and ground state.", "The gap in r²SCAN is typically 20 to 30% too narrow, by our tests."], "structure": {"cell": {"a": 9.34, "b": 9.418, "c": 9.416, "alpha": 109.76, "beta": 109.26, "gamma": 109.17}, "sites": [["La", "1a", 0, 0, 0], ["La", "1a", 0.0267, 0.2216, 0.7461], ["La", "1a", 0.2238, 0.6963, 0.9716], ["La", "1a", 0.2813, 0.2559, 0.4734], ["La", "1a", 0.7163, 0.193, 0.9737], ["Y", "1a", 0.2466, 0.9683, 0.7136], ["Y", "1a", 0.2578, 0.4791, 0.2258], ["Y", "1a", 0.4637, 0.7229, 0.6826], ["Y", "1a", 0.498, 0.9391, 0.438], ["Y", "1a", 0.5018, 0.4409, 0.9419], ["Y", "1a", 0.5405, 0.2291, 0.2623], ["Y", "1a", 0.7435, 0.9661, 0.2191], ["Y", "1a", 0.7478, 0.4769, 0.7197], ["Y", "1a", 0.7767, 0.7494, 0.4628], ["Y", "1a", 0.9619, 0.718, 0.1874], ["Y", "1a", 0.9979, 0.5101, 0.5001], ["O", "1a", 0.0044, 0.9486, 0.7365], ["O", "1a", 0.0089, 0.9915, 0.2624], ["O", "1a", 0.0153, 0.731, 0.445], ["O", "1a", 0.2076, 0.4737, 0.4468], ["O", "1a", 0.2206, 0.716, 0.24], ["O", "1a", 0.2526, 0.2018, 0.6923], ["O", "1a", 0.2576, 0.7458, 0.7498], ["O", "1a", 0.293, 0.244, 0.217], ["O", "1a", 0.3012, 0.4862, 0.0012], ["O", "1a", 0.4726, 0.2109, 0.9951], ["O", "1a", 0.4789, 0.9753, 0.6788], ["O", "1a", 0.4868, 0.954, 0.1903], ["O", "1a", 0.5214, 0.7032, 0.4614], ["O", "1a", 0.5223, 0.5224, 0.7377], ["O", "1a", 0.5262, 0.2072, 0.4994], ["O", "1a", 0.7048, 0.6982, 0.1875], ["O", "1a", 0.7056, 0.9229, 0.9499], ["O", "1a", 0.7379, 0.5071, 0.4815], ["O", "1a", 0.7554, 0.4473, 0.956], ["O", "1a", 0.7687, 0.9986, 0.479], ["O", "1a", 0.7958, 0.242, 0.266], ["O", "1a", 0.9727, 0.4365, 0.6996], ["O", "1a", 0.9785, 0.7316, 0.9509], ["O", "1a", 0.9931, 0.2555, 0.9932]], "relaxed_in": "r²SCAN", "starting_structure": "a guess, made by putting other elements into another crystal's structure, and relaxing or resizing it with learned potentials"}, "values": {"r²SCAN_gap_without_the_coupling_eV": 4.05, "r²SCAN_gap_with_the_coupling_eV": 4.03, "valence_top_at": "near k = (0.42, 0.5, −0.42)", "conduction_bottom_at": "Γ", "valence_spin_splitting_meV": 13, "valence_spin_splitting_coefficient_α_eV_Å": 0.11, "conduction_spin_splitting_meV": 0, "conduction_spin_splitting_coefficient_α_eV_Å": "under 0.05"}, "ground_state": {"method": "r²SCAN", "program": "dft", "energy_above_hull_meV_per_atom": 24, "magnetic_order": "none"}, "notes_on_the_results": {"notes": ["Without the coupling, the valence edge at the zone-boundary point k = (0.5, 0.5, −0.5) has three levels within 146 meV. With it, the second pair of levels there lies 99 meV lower than the first, and the third 172 meV lower. The closest fit to one threefold level has a split-off energy of 76 meV. That doesn't count as a value, since without the coupling another level lies only 48 meV beyond them, and may be among those pairs.", "Without the coupling, the conduction edge isn't a threefold level that lies clear of the other bands, so it gets no split-off energy.", "Spins at the valence edge: the band's two branches lie 13 meV apart. The edge lies 0.068 Å⁻¹ from the zone-boundary point k = (0.5, 0.5, −0.5), where time reversal makes them meet, and 3.7 meV higher than the band there. Near that point they part by 2αk, with a linear coefficient α of 0.11 eV Å roughly along [2 −2 −3], 0.06 roughly along [2 2 1], and next to nothing at right angles to both. The spins point towards the point or away from it, in a radial pattern, one way where k lies roughly along [0 1 1] and the other way where it lies across that. Their component along any one axis makes up at most 74% of their squared length, with each direction of k weighted by its splitting squared. Rashba's pattern makes up 7% of the spins' squared length, with the same weights.", "Spins at the conduction edge: the band's two branches lie within 1 meV of each other. Near Γ they have no splitting that is linear in k, or one with a coefficient under 0.05 eV Å. The fit gives about 0.007, which is too small to be resolved here."]}, "run_times": {"this_property": ["r²SCAN+SOC single point with band energies (40 atoms, 3×3×3 k-mesh, with a search for the band edges over many further k-points): 5.6 min on 16 vCPUs (AMD EPYC)."]}}